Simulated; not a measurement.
{"formula": "Fe8As", "space_group": "I4/mmm", "property": "core-level shift in X-ray photoemission", "of": {"line": "Fe 2p", "reference": "LaFePO, in space group 129"}, "method": {"name": "r²SCAN without spin–orbit coupling, with a core electron lifted to the Fermi level on one atom in a supercell of 36 atoms, and the valence electrons relaxed (ΔSCF). Our own script subtracts the reference crystal's result", "program": "VASP 6.6.1", "known_error": "Our only tests on magnets were ten lines of Fe, Co, Ni, NiO, Co₃Sn₂S₂, CuBi₂O₄ and VN (to which r²SCAN gives moments), of which divalent Cu's lay 1.5 eV below the measured one, and the others from 0.7 below to 0.4 above, while in ionic oxides without moments most lines were about 1 eV too high."}, "notes": ["The sites of Fe are numbered as the structure lists them, and a value without a site is the mean over its atoms.", "A positive shift is a higher binding energy than the reference's. The initial-state part is from the level's depth in the ground state, and the screening part is positive where the hole is screened less well than in the reference. Satellites, vibrations and surfaces are left out.", "The level's depth is from the crystal's own cell, and the screening part from two runs of the supercell with the same settings, with the hole and without. There the hole's atom is a species of its own, and the others may have softer PAW files.", "The reference was calculated at its structure as relaxed in r²SCAN.", "The remaining notes are on the crystal's structure and ground state.", "r²SCAN puts the magnetic metals Cr, Fe and Co too low in energy beside many of their compounds, so one that has been made can seem unstable, most of all where that element is among its competing phases.", "r²SCAN can give a metal moments that are too large, or that the real one lacks, and can choose the wrong order."], "structure": {"cell": {"a": 7.41, "c": 3.99}, "sites": [["Fe", "8h", 0.3345, 0.3345, 0], ["Fe", "8i", 0.332, 0, 0], ["As", "2a", 0, 0, 0]], "relaxed_in": "r²SCAN", "starting_structure": "a calculated one from the Alexandria database"}, "values": {"binding_energy_from_the_fermi_level_eV": 707.19, "binding_energy_shift_eV": 0.39, "initial_state_part_eV": 0.2, "screening_part_eV": 0.18, "binding_energy_from_the_fermi_level_by_site_eV": {"Fe1": 707.12, "Fe2": 707.26}, "binding_energy_shift_by_site_eV": {"Fe1": 0.32, "Fe2": 0.46}, "initial_state_part_by_site_eV": {"Fe1": 0.08, "Fe2": 0.33}, "screening_part_by_site_eV": {"Fe1": 0.24, "Fe2": 0.13}, "counted_from": "the Fermi level", "reference_counted_from": "the Fermi level"}, "ground_state": {"method": "r²SCAN", "program": "our DFT code", "energy_above_hull_meV_per_atom": 84, "magnetic_order": "ferromagnetic"}, "notes_on_the_results": {"notes": ["The spins were started in the crystal's ferromagnetic order. The reference, LaFePO, is calculated with no moments allowed, so any shift includes what the moments themselves do. The calculated moment on Fe, if it is real, would split the line into a multiplet. That is left out, since the level is averaged over both spins, so a spectrum's tallest peak may lie elsewhere. The hole changes its atom's valence moment from 2.8 to 1.9 μB at Fe1 and from 2.8 to 1.8 μB at Fe2. A real line then has satellites, and this is the energy of its best screened part."]}, "run_times": {"this_property": ["VASP, r²SCAN ground state with its core levels, 2 runs: 7.7 min (9 atoms, 1,029 k-points, spin-polarised) and 13 min (8 atoms, 648 k-points) on 16 vCPUs.", "VASP, r²SCAN ΔSCF core-level binding energy from a ground state and a core-hole run, 3 runs: from 23 min (36 atoms, 4×4×4 k-mesh, spin-polarised) to 51 min (64 atoms, 3×3×3 k-mesh) on 16 vCPUs, summing to 1.7 h.", "Together these used 33 vCPU-hours.", "Its runs, timed or not, include those on its reference."]}}